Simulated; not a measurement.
{"formula": "CrSiTe3", "space_group": "R-3", "property": "magnetocrystalline anisotropy and orbital moments", "method": {"name": "r²SCAN with spin–orbit coupling, in the projected form, by second variation", "program": "dft", "known_error": "On insulators with first-row d³ or high-spin d⁵ ions in our tests, it missed the measured anisotropy by up to 0.35 meV per magnetic atom. On eight of those in the DFT code, second variation missed by up to 0.13 meV, which was half of that crystal's measured value, and gave the wrong sign for one with a tiny anisotropy. r²SCAN has no unique form for spins that can tilt. On 60 random magnets with small cells, in the DFT code but with older PAW data and coarser k-meshes, the spin–orbit part in its multicollinear form, which we trust less, differed from the projected form's by a median of 21%, and had the other sign for 6. In the projected form, second variation came within 10% of self-consistent runs for 56 of the 58 of those that had both."}, "notes": ["The anisotropy field is 2K/M, the magnetic hardness is √(K/μ₀M²), and the bound on the energy product is for a coercivity as large as that field.", "The anisotropy is for 0 K, and includes the dipolar energy. We haven't tested the orbital moments against measurements.", "The remaining notes are on the crystal's structure and ground state.", "Without a U, the gap in r²SCAN+rVV10 of a compound with moments on an open d shell can be several times too narrow.", "With spin–orbit coupling a gap in r²SCAN+rVV10 is usually too narrow, so it needn't be nearer the real one than the gap without.", "r²SCAN+rVV10 can choose the wrong magnetic order, or give one to a crystal that really has none."], "caution": "Some of these results are doubtful; see the notes after them.", "values": {"anisotropy_constant_MJ_per_m3": 0.21, "anisotropy_energy_meV_per_magnetic_atom": 0.19, "easy_axis": "c", "direction_is_clear_of_the_known_error": false, "anisotropy_field_T": 2.1, "magnetic_hardness_parameter": 2.07, "bound_on_the_energy_product_kJ_per_m3": 12, "spin_magnetisation_T": 0.25, "orbital_moments_μB": {"spins along c": {"Cr": 0.006, "Si": 0.002, "Te": 0.007}, "spins along a": {"Cr": 0.032, "Si": 0.001, "Te": 0.015}}}, "measured": ["Measured: saturation moment per atom 0.56 μB (single crystal, 2 K, vibrating sample magnetometry).", "Measured: saturation moment per atom 0.572 μB (single crystal, 2 K, SQUID magnetometry).", "Measured: saturation moment per atom 0.6 μB (layered van der Waals honeycomb, single crystal, 2 K, isothermal magnetization)."], "structure": {"cell": {"a": 6.81, "c": 20.848}, "sites": [["Cr", "6c", 0, 0, 0.166], ["Si", "6c", 0, 0, 0.4455], ["Te", "18f", 0.0023, 0.3612, 0.4174]], "relaxed_in": "r²SCAN+rVV10", "starting_structure": "a calculated one from the Materials Project"}, "ground_state": {"method": "r²SCAN+rVV10", "program": "dft", "energy_above_hull_meV_per_atom": 0, "magnetic_order": "ferromagnetic"}, "notes_on_the_results": {"notes": ["Spin–orbit coupling is added to the collinear state by second variation. In r²SCAN the spin moments within atomic spheres are Cr 3.19, Te −0.08 μB. Without spin–orbit coupling, and on a rough k-mesh, the gap is about 0.8 eV.", "The easy axis comes out as c. Spins at right angles to it, along a, cost 0.186 meV per magnetic atom more, so K = 0.214 MJ/m³, to within about 0.021 from the k-points and their smearing. In our tests on insulators semilocal functionals have missed by as much as this K, so which direction is easiest is in some doubt.", "In meV per magnetic atom, the energy along a less that along c is made of +0.211 from spin–orbit coupling in second variation and −0.025 from the dipolar fields between the atoms (without a sample's shape). Half the change in each element's spin–orbit energy is Cr +0.147, Si −0.001, Te +0.061. That splits what two elements cause together equally between them, and would add up to the first part if second order were exact.", "Orbital moments are means over a site's atoms, projected on orthogonalised (Löwdin) atomic orbitals, in second variation, and positive where parallel to the atom's spin.", "The dipolar part is summed over the spin density of the run without spin–orbit coupling. It leaves out each atom's field on itself, taking an atom to be all the points that lie nearest to it. With touching spheres as the atoms, it would be −0.026 meV per magnetic atom, in place of −0.025.", "In its projected form, r²SCAN sees the spin density only along the direction that is being tested, so a tilt of the spins away from that direction has no exchange field.", "The finest k-mesh has 512 points, with a smearing of 0.05 eV. The directions are compared by their free energies at that smearing. The PAW data and the cutoff, of 528 eV, are the defaults of the DFT code."]}, "run_times": {"this_property": ["r²SCAN single point (10 atoms, 4×4×4 k-mesh, spin-polarised): 17 s on 4 vCPUs (Intel Xeon).", "NumPy and SciPy, dipolar sum over the spin density: 10 s on 4 vCPUs (Intel Xeon).", "r²SCAN single point with force-theorem magnetic anisotropy, continued from the converged state (10 atoms, 4×4×4 k-mesh, 8×8×8 k-mesh for the non-self-consistent bands, spin-polarised): 2.3 min on 4 vCPUs (Intel Xeon).", "Together these used 11 vCPU-minutes."]}}